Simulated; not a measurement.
{"formula": "TaMn2Pt8", "space_group": "C2/m", "property": "plasma frequency and Fermi velocity", "method": {"name": "r²SCAN", "program": "The DFT code and BoltzTraP2 26.3.1", "known_error": "In our tests on 28 metals, its plasma frequencies missed the measured ones by 13% in the median and were mostly too high, most of all in the magnets Fe and FeSn, at 1.7 and 2.6 times the measured."}, "notes": ["BoltzTraP2 interpolated the bands from 3692 irreducible k-points. The sums over the Fermi surface are at 300 K, without spin–orbit coupling. The plasma frequency is Drude's, unscreened. All electrons are taken to have one mean free path λ, which isn't calculated. Correlations that make electrons heavier are left out.", "These are the figures of the magnetic order that is given, and can change much with that order.", "The remaining notes are on the crystal's structure and ground state.", "r²SCAN can give a metal moments that are too large, or that the real one lacks, and can choose the wrong order."], "values": {"plasma_frequency_eV": 2.1, "rms_fermi_velocity_1e5_m_per_s": 1.92, "resistivity_times_mean_free_path_1e-16_ohm_m2": 23.7, "lowest_plasma_frequency_eV": 1.68, "highest_plasma_frequency_eV": 2.32, "resistivity_times_mean_free_path_along_best_axis_1e-16_ohm_m2": 19.0, "resistivity_times_mean_free_path_along_worst_axis_1e-16_ohm_m2": 36.0}, "structure": {"cell": {"a": 14.098, "b": 3.965, "c": 6.258, "beta": 106.39}, "sites": [["Ta", "2a", 0, 0, 0], ["Mn", "4i", 0.2765, 0, 0.3614], ["Pt", "4i", 0.0954, 0, 0.4479], ["Pt", "4i", 0.1819, 0, 0.9187], ["Pt", "4i", 0.3634, 0, 0.8168], ["Pt", "4i", 0.4537, 0, 0.2743]], "relaxed_in": "r²SCAN", "starting_structure": "a calculated one from the Alexandria database"}, "ground_state": {"method": "r²SCAN", "program": "dft", "energy_above_hull_meV_per_atom": 90, "magnetic_order": "antiferromagnetic"}, "notes_on_the_results": {"notes": ["The plasma frequency is 2.32 eV along b, 2.25 at 6° from c and 1.68 at 6° from the normal to the bc plane, with a root mean square of 2.10. On their own k-mesh, these sums have 0.70 states per eV and atom at the Fermi level.", "The resistivity times λ is 19.0 × 10⁻¹⁶ Ω m² along b, 21.7 at 6° from c and 36.0 at 6° from the normal to the bc plane, with a harmonic mean of 23.7."]}, "run_times": {"this_property": ["r²SCAN single point with band energies, 30 runs (22 atoms, 320 k-points, spin-polarised): from 82 s (bands at 265 k-points) to 5.5 min (bands at 284 k-points) on 16 vCPUs, summing to 1.9 h.", "BoltzTraP2, band interpolation and Boltzmann transport, 4 runs (22 atoms, 22 bands): from 6 s (69 irreducible k-points) to 12 s (1,326 irreducible k-points) on 4 vCPUs (AMD EPYC), summing to 32 s.", "BoltzTraP2, band interpolation and Boltzmann transport (22 atoms, 22 bands, 3,692 irreducible k-points): 39 s on 32 vCPUs (AMD EPYC).", "Together these used 30 vCPU-hours."]}}